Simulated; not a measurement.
{"formula": "NiIrTeO6", "space_group": "P-31c", "property": "orbital make-up of the electronic states", "method": {"name": "r²SCAN+U (U = 2.4 eV on Ni), with Löwdin's projections of the states", "program": "our DFT code", "known_error": "In our tests on eleven compounds of Cr to Ni, VASP's U, which acts on other orbitals than our DFT code's, gave the d states 1 to 9 points more of the valence edge, in one made the lowest empty state another band's, and moved the d states' centre up by up to 0.4 eV and the anion's p down by up to 0.6 in the five where those were compared, while another choice of orbitals often changes a share by 10 to 60% of itself."}, "notes": ["Our DFT code projects the states on free atoms' orbitals, made orthogonal by Löwdin's method, and our own script averages over energy, so counts and shares are approximate.", "A shell's centre is the mean energy of the middle 80% of its filled states, over all its element's atoms, and its marks are the means around their 10% and 90% points. Its count includes its share of the bonds, so a formally empty shell has one too.", "What a shell has below the lowest energy that is counted, as in the 2s bands of N, O and F, is left out, so its count can be short.", "Energies are from the Fermi level, and states are counted down to −12 eV, or −17 for Te 5s. A shell may have gaps between its marks, so its centre is a mean and needn't be a level. Weight in a distant band can pull a mark far out, and the centre too.", "The U lowers the filled states of the shell that it acts on and raises the empty ones, so these figures depend on its size.", "Densities of states are of both spins, and are converged to about 5%, except beside narrow peaks and in dips. Those at the Fermi level are averaged over about 0.1 eV, so beside a steep edge they take in its tail.", "The rest of the states lies in shells that aren't named, such as most elements' outer s, or in no orbital, as between the atoms. Most metals' empty p shells aren't projected on, so their neighbours' counts and shares take in part of that weight.", "These states are calculated without spin–orbit coupling, which would split Ir 5d and Te 5p.", "The remaining notes are on the crystal's structure and ground state.", "The magnetic orders were compared without spin–orbit coupling, which is strong on Ir, and can change which is lowest.", "r²SCAN+U can choose the wrong magnetic order, or give one to a crystal that really has none."], "caution": "The crystal's structure or ground state is in some doubt; see the notes after the results.", "values": {"filled_shells": {"Ni 3d": {"electrons_per_atom": 8.2, "centre_eV": -3.81, "lower_mark_eV": -6.2, "upper_mark_eV": -2.3}, "Ir 5d": {"electrons_per_atom": 6.7, "centre_eV": -3.38, "lower_mark_eV": -7.5, "upper_mark_eV": -0.3}, "Te 5s": {"electrons_per_atom": 0.8, "centre_eV": -10.52, "lower_mark_eV": -11.4, "upper_mark_eV": -2.8}, "Te 5p": {"electrons_per_atom": 1.3, "centre_eV": -7.06, "lower_mark_eV": -8.1, "upper_mark_eV": -3.6}, "O 2p": {"electrons_per_atom": 5.0, "centre_eV": -4.42, "lower_mark_eV": -7.6, "upper_mark_eV": -1.7}}, "states_at_the_fermi_level_per_eV_per_atom": 0.31, "mean_states_per_eV_per_atom_in_ranges_from_the_fermi_level": {"−1.5 to 0 eV": 0.37, "−0.3 to 0 eV": 0.46, "0 to 0.3 eV": 0.17, "0 to 1.5 eV": 0.074}, "shares_at_the_fermi_level_percent": {"Ir 5d": 56, "O 2p": 39, "Ni 3d": 2, "Te 5p": 1, "Te 5s": 1, "the rest": 2}, "states_at_the_fermi_level_per_eV_per_atom_of_its_element": {"Ni 3d": 0.048, "Ir 5d": 1.56, "Te 5s": 0.014, "Te 5p": 0.028, "O 2p": 0.18}}, "structure": {"cell": {"a": 5.147, "c": 8.687}, "sites": [["Ni", "2b", 0, 0, 0], ["Ir", "2c", "1/3", "2/3", 0.25], ["Te", "2d", "2/3", "1/3", 0.25], ["O", "12i", 0.0052, 0.349, 0.6311]], "relaxed_in": "r²SCAN+U (U = 2.4 eV on Ni)", "starting_structure": "a calculated one from the Alexandria database"}, "ground_state": {"method": "r²SCAN+U", "program": "our DFT code", "energy_above_hull_meV_per_atom": 91, "magnetic_order": "ferrimagnetic", "kind_of_order_is_decided_in_this_method": false}, "notes_on_the_results": {"notes": ["Within 1.5 eV of the Fermi level the density of states, per eV and atom and averaged over about 0.1 eV, is highest (0.71) at −0.50 eV. It stays above half of that from −0.78 to −0.03 eV. Within 1.5 eV of the Fermi level it is lowest (0.000) at +1.15 eV.", "The remaining notes are on the crystal's structure and ground state.", "The magnetic order is undecided, since the lowest states are too close to rank with confidence.", "The Ir ions lie on a symmetry axis and, by a rough count from the net moment, may have their d level partly filled. Uniform strains that split it led to no clearly lower state, but no run started from a Jahn–Teller distortion that alternates from ion to ion. So r²SCAN+U could have missed a gap that needs such a distortion, or an order of the orbitals or charges.", "The electrons with a U may settle in several states, and this is the lowest that a search found in this cell.", "The crystal comes out as a metal with its U, which suits insulators: a U favours moments, and an order of charges or orbitals that would open a gap can be missed.", "Spin–orbit coupling takes the ground state's density of states at the Fermi level from 0.31 to 0.41 per eV per atom."]}, "run_times": {"this_property": ["Our DFT code, r²SCAN+U single point with density of states (18 atoms, 256 k-points, 1,800-point k-mesh for the density of states, spin-polarised): 81 s on 16 vCPUs (AMD EPYC)."]}}